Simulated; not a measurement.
{"title": "Si₃H₈(g) → Si₃H₇* + H*, at two bonded surface atoms (bare Ge and bare Ge) on otherwise H-covered Ge(110)", "sort": "dissociative adsorption", "process": "epitaxy on Ge from the vapour, or its doping, pretreatment or contamination", "equation": "Si₃H₈(g) → Si₃H₇* + H*", "surface": "H-covered Ge(110): unreconstructed. Each dangling bond bears H, except at the reacting site. The site is two bonded surface atoms (Ge and Ge), which are bare. What it costs to uncover a site isn't counted. In the equation, * marks a group on the surface.", "molecules": ["trisilane"], "series": [{"series": "dissociative adsorption, as the reaction changes (crystal: Ge; face: (110); cover of the other sites: H; at two bonded surface atoms (bare Ge and bare Ge))", "what_changes": "the reaction", "here": "Si₃H₈(g) → Si₃H₇* + H*"}, {"series": "dissociative adsorption, as the crystal changes (reaction: Si₃H₈(g) → Si₃H₇* + H*; face: (110); cover of the other sites: H; site: two bonded surface atoms)", "what_changes": "the crystal", "here": "Ge, at two bonded surface atoms (bare Ge and bare Ge)"}, {"series": "dissociative adsorption, as the face changes (reaction: Si₃H₈(g) → Si₃H₇* + H*; crystal: Ge; cover of the other sites: H)", "what_changes": "the face", "here": "(110), at two bonded surface atoms (bare Ge and bare Ge)"}], "method": {"slab": "The slab has 5 atomic layers, and was built at the bulk's r²SCAN+rVV10 lattice constants. Its lowest layer is held, as is the underside's ending of H. The top's reconstruction and cover were chosen, and weren't tested against others. For this record DFT relaxed all but the 24 held atoms of the slab's 82 (Ge₆₀H₂₂), in a periodic cell of 12.00 by 11.31 Å at 90° (1.36 nm²) that is 27.5 Å high.", "dft": "Plane-wave PAW DFT in our DFT code, with a cutoff of 510 eV (around which the plane waves fade out), a 2×2 mesh of k-points shifted from Γ by 0.5 and 0.5 of a step, Gaussian smearing of 0.02 eV and a dipole correction. Each gas is one molecule in a box, at the same cutoff. Structures were converged on r²SCAN+rVV10's own forces, to 0.03 eV/Å unless a doubt says otherwise, by our optimiser, in which a learned potential only chooses the next point. Each energy is then a single point with a search for lower electronic states, magnetic ones included. The values in HSE06-D3(BJ), rev-vdW-DF2 and RPBE are such single points on r²SCAN+rVV10's structures, and not those methods' own minima or saddles. RPBE has no dispersion term, so can put a state that dispersion binds, as it does a large adsorbed molecule, far too high.", "search": "Paths were searched with the potential PET-MAD (PET-MAD-S 1.6, learned from r²SCAN without spin), with D3(BJ) added. From 2 choices of reacting atoms it relaxed 112 poses with the bonds half made, tried to climb from 22 of them to saddles, and drove the bonds from 10 other starts, and found 5 paths, repeats included. 3 of the lowest paths were then tried in DFT. The record gives one that runs downhill from the gas if there is one, and otherwise the lowest, preferring those without side reactions. Each saddle has a negative curvature in DFT, and was followed down on both sides. A lower path, or another reaction altogether, may exist. Any barrier between the gas and the path's start wasn't searched for in DFT.", "clusters": "A value “on a cluster” is the slab's in HSE06-D3(BJ), plus the named method's less HSE06-D3(BJ)'s on H20Ge6Si3, which is cut from each structure around the reacting atoms, with H on its 10 cut bonds. A gas is its own cluster. Those runs are our DFT code's, all-electron and scalar-relativistic, with the functionals in x2c-TZVPPall with added diffuse functions, and with no counterpoise correction. Whatever the cluster leaves out, such as most of a molecule's binding by dispersion, stays the hybrid's. As a test of the cut, the change from r²SCAN+rVV10 to HSE06-D3(BJ) in the barrier differs by 0.04 eV between cluster and slab, or 5% of that value.", "zero_point_terms": "They are harmonic, from the vibrations of 19 atoms at and around the reacting bonds, with all the others held. Each is for r²SCAN+rVV10's own states, and needn't suit a method whose value is between others.", "warnings": "The optimiser's points go through the program's interface for dynamics, which can warn of a trajectory's energy whenever the search jumps to an unrelated structure. A real change of electronic state at a given structure shows against its single point, and is then listed as a doubt."}, "known_errors": ["This sort of step missed our check against measurements. Against 3 measured activation energies of hydrides' and HCl's sticking on Si(001) and Ge(001), with zero-point terms added and the lowest of our mechanisms for each, r²SCAN+rVV10 was off by 0.33 eV on average (98% of their mean size), and too low in each. On the same structures the error was 0.26 eV (77%) in HSE06-D3(BJ), 0.21 eV (62%) in rev-vdW-DF2, 0.19 eV (57%) in RPBE. An apparent activation energy of sticking is only a rough measure of the saddle's energy from the gas.", "In 94 random steps of this kind, a second search with two to four times the tries found a path more than 0.1 eV lower, or one with no barrier, in 6, where barriers averaged 1.0 eV. Six slower ones hadn't ended, and neither search can find a mechanism that wasn't among its routes.", "On our structures, mostly of non-metals, VASP's single points repeated 133 of r²SCAN+rVV10's barriers to 0.008 eV on average (1% of their mean size), and 159 reaction energies to 0.012 eV (1%). A finer k-mesh moved such values by under 0.01 eV on average (under 1%), and by 0.17 eV at most.", "Energies are electronic ones, extrapolated to no smearing, with no zero-point, thermal or entropy terms and no spin–orbit coupling. They hold for this slab and coverage, and the slab's size wasn't varied for this case."], "doubts": ["Some of these results are doubtful; see the notes after them."], "reacting_bonds": {"site_and_mechanism": "Si₃H₇ goes to a surface Ge atom and H to the other", "bonds_to_form": ["Si84–Ge8", "H85–Ge4"], "bonds_to_break": ["Si84–H85"]}, "outcome": "One saddle was found on the path.", "values": [{"quantity": "barrier", "definition": "The energy of the saddle less that of the path's start.", "eV": {"r²SCAN+rVV10": 0.82, "HSE06-D3(BJ)": 0.89, "rev-vdW-DF2": 0.94, "RPBE": 0.88, "ωB97M-V on a cluster": 1.04}, "agreement": "The slab's 3 methods with dispersion span 0.12 eV, or 15% of r²SCAN+rVV10's value.", "zero_point_term_to_add_eV": {"r²SCAN+rVV10": -0.04}}, {"quantity": "saddle's energy from the gas", "definition": "The energy of the saddle less that of the reactants apart. It's negative where the saddle lies below the gas's level.", "eV": null}, {"quantity": "reverse barrier", "definition": "The energy of the saddle less that of the path's end.", "eV": {"r²SCAN+rVV10": 2.12, "HSE06-D3(BJ)": 2.19, "rev-vdW-DF2": 1.88, "RPBE": 1.89, "ωB97M-V on a cluster": 2.35}, "agreement": "The slab's 3 methods with dispersion span 0.31 eV, or 15% of r²SCAN+rVV10's value.", "zero_point_term_to_add_eV": {"r²SCAN+rVV10": -0.06}}, {"quantity": "largest rise", "definition": "Each method's own largest rise from one state to a later one, between the reactants and the products, among the states that it calculated. In r²SCAN+rVV10 it's from the path's start to the saddle.", "eV": {"r²SCAN+rVV10": 0.82, "HSE06-D3(BJ)": 0.89, "rev-vdW-DF2": 0.94, "RPBE": 1.21, "ωB97M-V on a cluster": 1.04}, "agreement": "The slab's 3 methods with dispersion span 0.12 eV, or 15% of r²SCAN+rVV10's value.", "zero_point_term_to_add_eV": {"r²SCAN+rVV10": -0.04}}, {"quantity": "adsorption energy", "definition": "The energy of the path's start less that of the reactants apart. It's negative where the gas binds, before it reacts. Only places near the reacting sites were searched.", "eV": {"r²SCAN+rVV10": -0.51, "HSE06-D3(BJ)": -0.75, "rev-vdW-DF2": -0.47, "RPBE": 0.33, "ωB97M-V on a cluster": -0.66}, "agreement": "The slab's 3 methods with dispersion agree on the sign, and span 0.28 eV, or 55% of r²SCAN+rVV10's value. RPBE, without dispersion, has the opposite sign to r²SCAN+rVV10.", "zero_point_term_to_add_eV": {"r²SCAN+rVV10": 0.02}}, {"quantity": "reaction energy", "definition": "The energy of the path's end less that of the reactants apart. It's negative where the step releases energy. The product is the minimum in which this path ends, and may not be the lowest.", "eV": {"r²SCAN+rVV10": -1.81, "HSE06-D3(BJ)": -2.05, "rev-vdW-DF2": -1.41, "RPBE": -0.69, "ωB97M-V on a cluster": -1.97}, "agreement": "The slab's 3 methods with dispersion agree on the sign, and span 0.64 eV, or 35% of r²SCAN+rVV10's value. RPBE, without dispersion, has the same sign as r²SCAN+rVV10.", "zero_point_term_to_add_eV": {"r²SCAN+rVV10": 0.04}}], "rate_constants": {"about": "log₁₀ of rates in s⁻¹ over one saddle at one site, by harmonic transition-state theory. Each takes its method's energies, and r²SCAN+rVV10's quantum vibrations of the atoms that the zero-point terms cover, with those under 50 cm⁻¹ raised to that. The spread is that of the methods with dispersion. It isn't the whole error, since tunnelling, other paths, anharmonic motion and the other atoms' entropy are left out. None is given where a barrier is too low for the theory, or from a molecule that the method binds by under 3kT. They haven't been checked against measurements, and aren't rates of growth or etching.", "tables": [{"of": "From the path's start over the saddle. The molecule can desorb instead, so this doesn't rank gases by how readily they react.", "rates": [{"celsius": 300, "log10_per_second": {"r²SCAN+rVV10": 5.0, "HSE06-D3(BJ)": 4.4, "rev-vdW-DF2": 4.0, "RPBE": null, "ωB97M-V on a cluster": 3.1}, "spread_in_decades": 1.9}, {"celsius": 400, "log10_per_second": {"r²SCAN+rVV10": 6.1, "HSE06-D3(BJ)": 5.5, "rev-vdW-DF2": 5.2, "RPBE": null, "ωB97M-V on a cluster": 4.5}, "spread_in_decades": 1.6}, {"celsius": 500, "log10_per_second": {"r²SCAN+rVV10": 6.8, "HSE06-D3(BJ)": 6.4, "rev-vdW-DF2": 6.0, "RPBE": null, "ωB97M-V on a cluster": 5.4}, "spread_in_decades": 1.4}]}, {"of": "Backwards from the path's end over the saddle.", "rates": [{"celsius": 300, "log10_per_second": {"r²SCAN+rVV10": -5.4, "HSE06-D3(BJ)": -6.0, "rev-vdW-DF2": -3.3, "RPBE": -3.4, "ωB97M-V on a cluster": -7.4}, "spread_in_decades": 4.1}, {"celsius": 400, "log10_per_second": {"r²SCAN+rVV10": -2.7, "HSE06-D3(BJ)": -3.2, "rev-vdW-DF2": -0.8, "RPBE": -1.0, "ωB97M-V on a cluster": -4.3}, "spread_in_decades": 3.5}, {"celsius": 500, "log10_per_second": {"r²SCAN+rVV10": -0.7, "HSE06-D3(BJ)": -1.1, "rev-vdW-DF2": 0.9, "RPBE": 0.8, "ωB97M-V on a cluster": -2.1}, "spread_in_decades": 3.0}]}]}, "states": {"about": "All of these are r²SCAN+rVV10's, unless a key names another method. An atom's number is its place in the cell, and a bonded neighbour is any atom within about 1.3 times the sum of the covalent radii, which at a saddle can be a mere contact. Energies count from the surface before the step, with any arriving gas far away. An imaginary wavenumber is from DFT's curvature along a direction that the optimiser's model gave, so its size is a lower limit. Stiff vibrations are the harmonic ones above 1300 cm⁻¹, of the atoms around the reacting bonds alone. Bader's charges are left out where their basins were doubtful, and on a slab with covalent bonds between like atoms, where their signs can mislead. Löwdin's are on another scale, and are too positive by the electrons that their orbitals miss, as their mean shows. A slab's gap and edges are those of the whole thin slab at its k-points, surface states and underside included, so they aren't the material's own. Those points omit Γ, so they can overstate even the slab's gap, and serve only to compare states. Where a molecule has no bound empty level, its LUMO is a state of its box. The dipole is the whole cell's, and is positive where its positive end is on top.", "in_order": [{"state": "the surface before the step", "is": "a minimum", "stiff_vibrations_per_cm": [2015, 2043], "bonded_neighbours_Å": {"Ge4": "Ge8 2.43, Ge7 2.43, Ge16 2.43", "Ge8": "Ge4 2.43, Ge5 2.50, Ge20 2.57"}, "loewdin_charges_e": {"Ge4": 0.18, "Ge8": -0.08, "mean of all atoms": 0.03}, "gap_eV": {"r²SCAN+rVV10": 0.98, "HSE06-D3(BJ)": 1.33}, "band_edges_from_the_vacuum_eV": {"r²SCAN+rVV10": {"highest_filled": -5.0, "lowest_empty": -4.02}, "HSE06-D3(BJ)": {"highest_filled": -5.14, "lowest_empty": -3.81}}, "dipole_e_Å": -0.06}, {"state": "the arriving gas", "is": "a molecule of Si₃H₈", "lengths_Å": {"Si84–H85": 1.48}, "stiff_vibrations_per_cm": [2191, 2198, 2209, 2213, 2217, 2218, 2220, 2222], "bonded_neighbours_Å": {"Si84": "H85 1.48, H87 1.49, H86 1.49, Si83 2.34", "H85": "Si84 1.48"}, "loewdin_charges_e": {"Si84": 0.4, "H85": -0.06, "mean of all atoms": 0.05}, "homo_lumo_gap_eV": {"r²SCAN+rVV10": 6.35, "HSE06-D3(BJ)": 6.88}}, {"state": "the path's start", "is": "a minimum", "energy_eV": -0.51, "lengths_Å": {"Si84–Ge8": 4.28, "H85–Ge4": 2.09, "Si84–H85": 1.53}, "bonded_neighbours_Å": {"Ge4": "Ge16 2.45, Ge7 2.45, Ge8 2.46", "Ge8": "Ge4 2.46, Ge5 2.50, Ge20 2.54", "Si84": "H86 1.48, H87 1.48, H85 1.53, Si83 2.34", "H85": "Si84 1.53"}, "loewdin_charges_e": {"Ge4": 0.2, "Ge8": -0.11, "Si84": 0.43, "H85": -0.09, "mean of all atoms": 0.03}, "gap_eV": {"r²SCAN+rVV10": 1.24, "HSE06-D3(BJ)": 1.6}, "dipole_e_Å": 0.17}, {"state": "the saddle", "is": "a saddle", "energy_eV": 0.32, "lengths_Å": {"Si84–Ge8": 2.88, "H85–Ge4": 1.7, "Si84–H85": 1.73}, "angles_deg": {"H85–Si84–Ge8": 75, "Si84–H85–Ge4": 121}, "imaginary_wavenumber_per_cm": 252, "bonded_neighbours_Å": {"Ge4": "H85 1.70, Ge16 2.44, Ge8 2.45, Ge7 2.45, Si84 2.99", "Ge8": "Ge4 2.45, Ge5 2.47, Ge20 2.48, Si84 2.88", "Si84": "H86 1.48, H87 1.49, H85 1.73, Si83 2.37, Ge8 2.88, Ge4 2.99", "H85": "Ge4 1.70, Si84 1.73"}, "loewdin_charges_e": {"Ge4": 0.16, "Ge8": -0.18, "Si84": 0.49, "H85": -0.06, "mean of all atoms": 0.03}, "gap_eV": {"r²SCAN+rVV10": 1.08, "HSE06-D3(BJ)": 1.46}, "dipole_e_Å": 0.12}, {"state": "the path's end", "is": "a minimum", "energy_eV": -1.81, "lengths_Å": {"Si84–Ge8": 2.39, "H85–Ge4": 1.54, "Si84–H85": 3.86}, "bonded_neighbours_Å": {"Ge4": "H85 1.54, Ge16 2.43, Ge7 2.44, Ge8 2.44", "Ge8": "Si84 2.39, Ge5 2.44, Ge4 2.44, Ge20 2.46", "Si84": "H87 1.49, H86 1.49, Si83 2.35, Ge8 2.39", "H85": "Ge4 1.54"}, "loewdin_charges_e": {"Ge4": 0.09, "Ge8": -0.03, "Si84": 0.28, "H85": -0.03, "mean of all atoms": 0.03}, "gap_eV": {"r²SCAN+rVV10": 2.11, "HSE06-D3(BJ)": 2.46}, "dipole_e_Å": -0.01}]}, "structures": {"about": "Positions in Å of the reacting groups and the atoms that hold them, with the vacuum along +z. The slab is periodic in its plane, so two bonded atoms may be printed a cell apart. The minima and saddles are r²SCAN+rVV10's.", "the path's start": "Ge4 2.20 4.55 14.91; Ge5 5.91 4.33 15.20; Ge7 0.02 5.63 15.17; Ge8 4.07 5.96 15.64; Ge16 2.02 2.81 13.19; Ge20 3.97 6.99 13.33; Si83 2.48 1.08 18.87; Si84 1.80 3.08 17.84; H85 2.16 3.05 16.36; H86 0.33 3.31 17.90; H87 2.51 4.26 18.40; Si88 4.81 0.93 19.07; H89 5.29 -0.37 18.54; H90 5.47 2.04 18.32; H91 5.19 1.04 20.50; H92 1.85 1.11 20.22; H93 1.91 -0.07 18.12", "the saddle": "Ge4 2.11 4.43 14.94; Ge5 5.90 4.31 15.17; Ge7 -0.01 5.63 15.18; Ge8 4.02 5.88 15.46; Ge16 1.99 2.75 13.18; Ge20 4.02 7.09 13.30; Si83 2.78 2.43 18.86; Si84 3.00 4.53 17.79; H85 2.32 3.68 16.45; H86 1.87 5.43 18.11; H87 4.29 5.06 18.32; Si88 4.80 1.25 19.07; H89 4.55 -0.21 18.93; H90 5.80 1.67 18.06; H91 5.36 1.51 20.42; H92 2.28 2.73 20.24; H93 1.74 1.62 18.16", "the path's end": "Ge4 2.00 4.23 15.17; Ge5 6.00 4.24 15.16; Ge7 0.01 5.63 15.19; Ge8 3.99 5.62 15.26; Ge16 1.99 2.81 13.20; Ge20 4.00 7.08 13.28; Si83 4.29 4.68 18.94; Si84 3.90 6.48 17.49; H85 1.96 3.32 16.41; H86 2.54 7.02 17.75; H87 4.89 7.56 17.74; Si88 6.55 4.10 19.21; H89 6.76 2.67 18.89; H90 7.43 4.91 18.33; H91 6.96 4.34 20.62; H92 3.72 5.03 20.27; H93 3.53 3.49 18.44"}, "notes_on_the_results": {"doubts": ["Another proposed path, which might be lower, came to nothing in DFT. A fragment took another site first."]}, "run_times": ["relaxations with the learned potential PET-MAD and D3(BJ) (82 atoms): 18 s on 8 vCPUs (Intel Xeon).", "search for the step's paths with the learned potential PET-MAD and D3(BJ) (93 atoms): 1,562 s on 16 vCPUs (Intel Xeon).", "r²SCAN+rVV10 relaxation in our DFT code, with the learned potential PET-MAD choosing the steps, 4 runs (82 to 93 atoms): 100 to 291 s each on 16 vCPUs (AMD EPYC, Intel Xeon).", "r²SCAN+rVV10 single point in our DFT code, with a search for lower electronic states, 7 runs (82 to 93 atoms): 134 to 301 s each on 16 vCPUs (AMD EPYC, AMD EPYC 9755, Intel Xeon).", "r²SCAN+rVV10 relaxation of a molecule in our DFT code, with the learned potential PET-MAD choosing the steps (11 atoms): 22 s on 8 vCPUs (AMD EPYC).", "r²SCAN+rVV10 single point of a molecule in our DFT code, with a search for lower electronic states (11 atoms): 31 s on 8 vCPUs (AMD EPYC).", "r²SCAN+rVV10 search for saddles and their ends in our DFT code, with the learned potential PET-MAD choosing the steps (93 atoms): 5,796 s on 16 vCPUs (Intel Xeon).", "rev-vdW-DF2 single point of a molecule in our DFT code, with a search for lower electronic states (11 atoms): 13 s on 8 vCPUs (AMD EPYC).", "RPBE single point of a molecule in our DFT code, with a search for lower electronic states (11 atoms): 8 s on 8 vCPUs (AMD EPYC).", "HSE06-D3(BJ) single point of a molecule in our DFT code, with a search for lower electronic states (11 atoms): 28 s on 8 vCPUs (AMD EPYC).", "rev-vdW-DF2 single point in our DFT code, with a search for lower electronic states (82 atoms): 182 s on 16 vCPUs (AMD EPYC).", "RPBE single point in our DFT code, with a search for lower electronic states (82 atoms): 160 s on 16 vCPUs (Intel Xeon).", "HSE06-D3(BJ) single point in our DFT code, with a search for lower electronic states (82 atoms): 23 s on one H200.", "rev-vdW-DF2 single points on 3 structures in our DFT code, with a search for lower electronic states (93 atoms): 292 s on 16 vCPUs (AMD EPYC).", "RPBE single points on 3 structures in our DFT code, with a search for lower electronic states (93 atoms): 268 s on 16 vCPUs (AMD EPYC).", "HSE06-D3(BJ) single points on 3 structures in our DFT code, with a search for lower electronic states (93 atoms): 81 s on one H100.", "r²SCAN+rVV10 force constants by finite differences in our DFT code, 4 runs (82 to 93 atoms): 974 to 3,240 s each on 16 vCPUs (AMD EPYC, Intel Xeon).", "r²SCAN+rVV10 force constants by finite differences in our DFT code (11 atoms): 328 s on 8 vCPUs (AMD EPYC).", "single points of a molecule or a capped cluster in HSE06-D3(BJ), ωB97M-V, r²SCAN+rVV10, in a triple-zeta basis, in our DFT code, 5 runs (11 to 29 atoms): 5 to 108 s each on 8 vCPUs (AMD EPYC, Intel Xeon)."]}